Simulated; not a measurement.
{"formula": "ReB4", "space_group": "P6_3/mmc", "property": "the elastic constants, and the bulk, shear and Young's moduli", "method": {"name": "small strains, starting from the crystal as relaxed in BLYP", "program": "our DFT code", "run_in": "BLYP", "as_run": ["Our DFT code strained the relaxed crystal, in BLYP."], "by_quantity": ["bulk modulus: BLYP, Hill's mean"], "in_general": "The cell is strained slightly along each independent direction, its atoms are relaxed, and the elastic constants are read from the stresses, in the ground state's own method and magnetic order. The moduli are Hill's means for a dense polycrystal at 0 K. They say how a perfect crystal gives at first, and nothing of when it yields or breaks. Our DFT code, VASP or ABINIT gives the forces and stresses, and our own scripts fit the constants to them. Outside our DFT code they also relax the atoms, and they correct VASP's stress for its cutoff."}, "notes": ["Our DFT code strained the relaxed crystal, in BLYP."], "structure": {"cell": {"a": 2.975, "c": 10.862}, "sites": [["Re", "2c", "1/3", "2/3", 0.25], ["B", "4f", "1/3", "2/3", 0.0416], ["B", "4f", "1/3", "2/3", 0.6144]], "relaxed_in": "BLYP", "starting_structure": "a guess, made by putting its elements into the structure of WB4 from the Open Quantum Materials Database"}, "values": {"bulk_modulus_in_GPa": 283, "shear_modulus_in_GPa": 195, "Young's_modulus_in_GPa": 476}, "notes_on_the_results": {"notes": ["Elastic constants in GPa (atoms relaxed under strains of about 2%, x along a and y in the plane of a and b): C₁₁ = 521, C₁₂ = 101, C₁₃ = 115, C₃₃ = 933, C₄₄ = 138.", "A polycrystal, by Hill's mean: bulk modulus 283 GPa, shear modulus 195 GPa, Young's modulus 476 GPa, Poisson's ratio 0.22."]}, "run_times": {"this_calculation": ["Our DFT code, BLYP relaxation in a fixed cell for the elastic constants, 4 runs (10 atoms, 3,703 k-points): from 12 s (4 steps) to 37 s (5 steps) on 16 vCPUs, summing to 97 s."]}}